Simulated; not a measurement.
{"formula": "TiV12Al3", "space_group": "Pmmm", "property": "Bader charges", "method": {"name": "r²SCAN, with Bader's analysis of the density", "program": "our DFT code", "known_error": "In our tests on over 100 crystals, our DFT code's and VASP's mean charges of an element differed by 0.01 e in the median, and by about 0.3 e at most, in perchlorates, where our DFT code's match a calculation with all the electrons."}, "notes": ["Sites are numbered by element in the order of the structure's list, and are given only where an element's atoms differ by 0.05 e or more.", "A Bader charge is not an oxidation state: in a salt it's usually smaller, and in an alloy it also counts how the atoms share the space.", "Our own script averages the atoms' charges, and gives any maximum of the density on a bond between two like atoms of a non-metal or metalloid to those atoms.", "Electrons between the atoms, as in an electride, count as an atom's unless the density has a maximum there.", "The remaining notes are on the crystal's structure and ground state.", "r²SCAN can give a metal moments that are too large, or that the real one lacks, and can choose the wrong order."], "caution": "The crystal's structure or ground state is in some doubt; see the notes after the results.", "structure": {"cell": {"a": 4.815, "b": 4.854, "c": 9.567}, "sites": [["Ti", "1a", 0, 0, 0], ["V", "2k", 0.2449, 0.5, 0], ["V", "2l", 0.246, 0.5, 0.5], ["V", "2s", 0.5, 0, 0.1301], ["V", "2s", 0.5, 0, 0.3797], ["V", "4u", 0, 0.2494, 0.2497], ["Al", "1c", 0, 0, 0.5], ["Al", "2t", 0.5, 0.5, 0.2504]], "relaxed_in": "r²SCAN", "starting_structure": "a calculated one from the Alexandria database"}, "values": {"mean_charges_e": {"Ti": 0.7, "V": 0.06, "Al": -0.46}, "charges_of_unlike_sites_e": {"V1": -0.02, "V2": 0.18, "V3": -0.03, "V4": 0.08, "V5": 0.06, "Al1": -0.4, "Al2": -0.48}, "mean_basin_volumes_Å3": {"Ti": 11.6, "V": 13.9, "Al": 15.2}}, "ground_state": {"method": "r²SCAN", "program": "our DFT code", "energy_above_hull_meV_per_atom": 96, "magnetic_order": "antiferromagnetic"}, "notes_on_the_results": {"notes": ["The remaining notes are on the crystal's structure and ground state.", "In its magnetic order, a distortion strains the crystal by up to 1.0% and shifts atoms by up to 0.05 Å, which is averaged out in the structure that is given."]}, "run_times": {"this_property": ["Our DFT code, r²SCAN single point with Bader charges (32 atoms, 224 k-points, spin-polarised): 16 min on 16 vCPUs (Intel Xeon)."]}}